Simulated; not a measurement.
{"formula": "Ba2Au3SnGe4", "space_group": "P-4m2", "property": "Mössbauer parameters", "of": {"nucleus": "119Sn"}, "method": {"name": "r²SCAN", "program": "dft", "known_error": "In our tests its isomer shifts missed 27 measured ones by 0.12 mm/s on average, and its splittings were typically a quarter off, and too large for tin(II)."}, "notes": ["The parameters are for atoms at rest. Velocities are for the γ ray of 23.87 keV. The splitting has the sign of eQVzz, for the excited level's tabulated quadrupole moment Q of −132 mb (Stone, IAEA, INDC(NDS)-0833, 2021).", "The isomer shift is against CaSnO₃ or SnO₂, from the density at the nucleus by a straight line that is fitted to the measured shifts of 27 sites. How well it ranks similar crystals hasn't been tested.", "Spin–orbit coupling is left out, which can move the gradients at and beside Au and Sn. In our tests it moved some heavy elements' by next to nothing, and Bi's in Bi₂Se₃ by over half."], "structure": {"cell": {"a": 4.661, "c": 10.853}, "sites": [["Ba", "2g", 0, 0.5, 0.2602], ["Au", "1a", 0, 0, 0], ["Au", "2g", 0, 0.5, 0.618], ["Sn", "1b", 0.5, 0.5, 0], ["Ge", "1c", 0.5, 0.5, 0.5], ["Ge", "1d", 0, 0, 0.5], ["Ge", "2g", 0, 0.5, 0.8588]], "relaxed_in": "r²SCAN", "starting_structure": "a calculated one from the Alexandria database"}, "values": {"sites": {"Sn": {"isomer_shift_mm_per_s": 2.39, "quadrupole_splitting_mm_per_s": 1.41, "Vzz_1e21_V_per_m2": -17.1, "asymmetry": 0, "Vzz_axis": "along c"}}}, "ground_state": {"method": "r²SCAN", "program": "dft", "energy_above_hull_meV_per_atom": 44, "magnetic_order": "none"}, "notes_on_the_results": {"notes": ["By Löwdin's projections, Sn's valence shell holds 1.39 s and 2.44 p electrons, of which the p orbital along the axis of Vzz holds 0.89 electrons, and the two across it 0.78 each on average. These counts move charge from anions to cations, so they compare only between sites with like neighbours, and to about 0.03 electron. In our tests an imbalance of under 0.2 electron followed the gradient poorly. In a few test crystals an s electron was worth about +3.6 mm/s of shift, and a p electron −0.4."]}, "run_times": {"this_property": ["r²SCAN single point with electric field gradients (10 atoms, 1,620 k-points): 31 s on 16 vCPUs (AMD EPYC).", "r²SCAN single point with electric field gradients (10 atoms, 784 k-points): 51 s on 4 vCPUs (AMD EPYC).", "r²SCAN single point (10 atoms, 384 k-points): 49 s on 4 vCPUs (AMD EPYC).", "Together these used 15 vCPU-minutes."]}}